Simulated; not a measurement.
{"material": "amorphous Nd₀.₉Sc₀.₁O₁.₅ on GaN", "family": "amorphous insulators on GaN and silicon carbide", "design": {"channel": "GaN", "host": "Nd", "guest": "Sc", "share": 0.1, "nitrogen": 0}, "what": "one cell of amorphous Nd₀.₉Sc₀.₁O₁.₅", "formula": "Nd34Sc4O57", "method": "Quenched from the melt with the learned potential PET-MAD, which also gave the vibrations, and relaxed with its cell in r²SCAN (our DFT code). The gap with vibrations is from one snapshot, so its difference from the gap at rest is noisy. A gap is at Γ. It passes over one filled level for every 20 anions, and up to as many empty ones that are spread over fewer than ten atoms. The optical permittivity is from r²SCAN in VASP.", "check_against_measurements": {"summary": "Barriers for holes were compared with 18 photoemission values from three groups, mostly of simple oxides on GaN. A change of insulator within one group's values was 0.63 eV off, against 1.03 eV for predicting no change, but among the metal oxides alone it was hardly better than predicting no change. Barriers for electrons failed the same check (1.6 eV off, no better than no change), and oxynitrides, the interface's own dipole and the other properties are unchecked.", "properties": {"barrier for holes": {"bar": "missed, with an error in a change of 0.63 eV, where 0.5 was allowed and predicting no change gives 1.03", "least_change_taken_as_resolved": "0.65 eV"}}, "failed": {"barrier for electrons": "an error in a change of 1.63 eV, against a bar of 0.50 and 1.60 for predicting no change"}}, "known_limit": "Against 12 measured cases on GaN and SiC, ten of this method's conduction edges were within about 0.8 eV, as often high as low. MgO's was about 3 eV too low, and that of an oxide of Al and Ti 1.5 eV too high. So a change in the barrier for electrons between insulators was no better than predicting none. Where our DFT code holds a lanthanide's 4f shell in the core, it uses pslibrary's PAW files with an added f projector. That projector was set by agreement with VASP, so a repeat in VASP isn't wholly independent.", "caveats": ["The learned potential treated Nd as La. DFT has Nd with its 4f shell in the core, so the edges leave out any 4f levels.", "By our own rule, a cell is partly crystallised if its cations' strongest Bragg peak is over half a perfect crystal's. Glassy ones have 0.15 to 0.4 of it, and some lie between.", "The hybrid's gaps of these glasses can miss those of real films by about 2 eV either way. Silica's is 9.9 eV against a measured 8.9 (Afanas'ev and Stesmans, 2000), and MgO's barriers on GaN are 2.3 eV for holes and 0.1 for electrons, against a measured 1.2 and 2.8 (Supardan and colleagues, 2019)."], "quench_ps": 14.1, "partly_crystallised": false, "density_g_cm3": 6.628, "optical_permittivity_zz": 4.262, "gap_ev": {"r2scan": 3.746, "hse06": 4.73, "dielectric_dependent_pbe0": 5.342, "dielectric_dependent_pbe0_with_vibrations": 5.384}, "cations": {"Nd": {"anions_around": 6.735, "median_bond_angstrom": 2.42}, "Sc": {"anions_around": 5.75, "median_bond_angstrom": 2.11}}, "largest_force_left_ev_angstrom": 0.022, "structure_from_learned_potential": {"lattice_angstrom": [[11.67, 0.0, 0.0], [0.0, 11.67, 0.0], [0.0, 0.0, 11.67]], "sites_fractional": [["Nd", 0.2746, 0.4573, 0.9139], ["Nd", 0.7671, 0.5859, 0.5538], ["O", 0.6934, 0.2556, 0.8434], ["Nd", 0.5735, 0.6972, 0.3384], ["O", 0.7906, 0.2255, 0.4462], ["O", 0.1816, 0.5669, 0.3145], ["O", 0.5398, 0.4032, 0.6229], ["Nd", 0.0872, 0.5967, 0.1068], ["O", 0.3297, 0.9172, 0.6665], ["Nd", 0.2848, 0.7409, 0.3076], ["O", 0.5495, 0.7098, 0.8914], ["O", 0.9473, 0.9516, 0.1257], ["Nd", 0.3936, 0.7348, 0.0166], ["O", 0.9532, 0.5044, 0.5146], ["O", 0.6981, 0.5342, 0.3629], ["O", 0.9154, 0.1817, 0.9654], ["O", 0.1263, 0.8386, 0.3798], ["O", 0.4531, 0.7973, 0.1954], ["O", 0.1176, 0.047, 0.9243], ["Sc", 0.2089, 0.2318, 0.4877], ["Nd", 0.6522, 0.0484, 0.4749], ["O", 0.7246, 0.5301, 0.9712], ["Nd", 0.8759, 0.8267, 0.289], ["O", 0.2725, 0.3364, 0.611], ["Nd", 0.5812, 0.5304, 0.8049], ["O", 0.0441, 0.4413, 0.8684], ["Nd", 0.4326, 0.261, 0.7265], ["O", 0.1763, 0.7856, 0.1409], ["O", 0.9425, 0.6999, 0.9859], ["Sc", 0.8396, 0.0281, 0.0123], ["Nd", 0.4954, 0.821, 0.6104], ["Nd", 0.3181, 0.0633, 0.9514], ["Nd", 0.0482, 0.3988, 0.3071], ["Nd", 0.8616, 0.8741, 0.6478], ["O", 0.8102, 0.7125, 0.7483], ["O", 0.3216, 0.567, 0.0886], ["O", 0.0121, 0.2045, 0.2348], ["Nd", 0.8488, 0.3719, 0.9098], ["O", 0.4355, 0.5418, 0.3419], ["O", 0.0498, 0.2884, 0.4709], ["O", 0.7445, 0.9929, 0.2968], ["Nd", 0.8104, 0.1896, 0.2449], ["Nd", 0.3699, 0.1648, 0.2615], ["Nd", 0.0963, 0.0169, 0.2625], ["O", 0.4655, 0.0942, 0.101], ["O", 0.5815, 0.1538, 0.6379], ["O", 0.7159, 0.7475, 0.1938], ["Nd", 0.6551, 0.0532, 0.805], ["O", 0.8392, 0.0805, 0.6353], ["O", 0.5392, 0.8795, 0.4283], ["O", 0.9382, 0.4204, 0.1206], ["O", 0.1635, 0.6599, 0.907], ["O", 0.4694, 0.3894, 0.8889], ["Nd", 0.7327, 0.2935, 0.6432], ["Nd", 0.0673, 0.3934, 0.653], ["Sc", 0.9432, 0.1486, 0.5108], ["O", 0.1031, 0.1235, 0.6098], ["O", 0.2626, 0.3278, 0.353], ["O", 0.951, 0.6359, 0.2566], ["O", 0.1764, 0.4017, 0.1328], ["O", 0.3747, 0.5746, 0.7536], ["Nd", 0.5657, 0.262, 0.0291], ["Nd", 0.0945, 0.2421, 0.0456], ["Nd", 0.787, 0.5367, 0.1716], ["Nd", 0.0634, 0.664, 0.4816], ["Sc", 0.3181, 0.4565, 0.2295], ["O", 0.6593, 0.9176, 0.6564], ["O", 0.8785, 0.9545, 0.8577], ["O", 0.4861, 0.128, 0.865], ["O", 0.4443, 0.3417, 0.1874], ["O", 0.1337, 0.5811, 0.6569], ["O", 0.9658, 0.0134, 0.4184], ["O", 0.0626, 0.8135, 0.6705], ["O", 0.6925, 0.349, 0.1912], ["Nd", 0.5994, 0.9587, 0.1658], ["Nd", 0.9948, 0.109, 0.7862], ["Nd", 0.9858, 0.6235, 0.8054], ["Nd", 0.3785, 0.5235, 0.5528], ["O", 0.2883, 0.8657, 0.918], ["O", 0.7121, 0.1252, 0.0875], ["O", 0.7729, 0.4751, 0.7243], ["O", 0.5648, 0.6456, 0.551], ["O", 0.5538, 0.1682, 0.3495], ["O", 0.3039, 0.7126, 0.5193], ["Nd", 0.1798, 0.9472, 0.5492], ["Nd", 0.0858, 0.8605, 0.9807], ["O", 0.9216, 0.2847, 0.7225], ["Nd", 0.7424, 0.7459, 0.9426], ["O", 0.2216, 0.106, 0.1352], ["Nd", 0.2521, 0.737, 0.742], ["Nd", 0.5764, 0.3719, 0.3455], ["O", 0.2524, 0.2619, 0.8989], ["O", 0.6851, 0.9285, 0.9878], ["O", 0.2456, 0.0811, 0.4067], ["O", 0.8643, 0.7516, 0.4837]]}, "structure_after_r2scan": {"lattice_angstrom": [[11.827, 0.108, 0.072], [0.108, 11.829, 0.172], [0.072, 0.172, 10.742]], "sites_fractional": [["Nd", 0.282, 0.4454, 0.9115], ["Nd", 0.78, 0.6001, 0.5481], ["O", 0.6886, 0.2618, 0.8349], ["Nd", 0.5663, 0.6849, 0.3508], ["O", 0.8, 0.2356, 0.4217], ["O", 0.1858, 0.565, 0.3352], ["O", 0.5271, 0.4032, 0.586], ["Nd", 0.0971, 0.607, 0.1049], ["O", 0.3434, 0.9023, 0.6684], ["Nd", 0.2951, 0.7329, 0.3076], ["O", 0.5458, 0.7225, 0.8491], ["O", 0.9626, 0.9397, 0.1238], ["Nd", 0.3981, 0.7273, 0.9983], ["O", 0.9547, 0.505, 0.5127], ["O", 0.6874, 0.5216, 0.3671], ["O", 0.9081, 0.1816, 0.9933], ["O", 0.1634, 0.8376, 0.4152], ["O", 0.4534, 0.7877, 0.1869], ["O", 0.1156, 0.0548, 0.9222], ["Sc", 0.2139, 0.2377, 0.5142], ["Nd", 0.6726, 0.0505, 0.4644], ["O", 0.7184, 0.5439, 0.9582], ["Nd", 0.8613, 0.8068, 0.2487], ["O", 0.2612, 0.3457, 0.6533], ["Nd", 0.5733, 0.5328, 0.777], ["O", 0.0286, 0.4571, 0.8739], ["Nd", 0.4457, 0.261, 0.7119], ["O", 0.1484, 0.7842, 0.163], ["O", 0.9365, 0.7102, 0.9951], ["Sc", 0.8309, 0.014, 0.0306], ["Nd", 0.5181, 0.8246, 0.6209], ["Nd", 0.3126, 0.0627, 0.9561], ["Nd", 0.0118, 0.4124, 0.3143], ["Nd", 0.8782, 0.8929, 0.6325], ["O", 0.8284, 0.7172, 0.7275], ["O", 0.3109, 0.5666, 0.0873], ["O", 0.9983, 0.1767, 0.2767], ["Nd", 0.8357, 0.3763, 0.9065], ["O", 0.4342, 0.5388, 0.3323], ["O", 0.0643, 0.3, 0.476], ["O", 0.7674, 0.992, 0.2644], ["Nd", 0.8034, 0.2118, 0.2065], ["Nd", 0.367, 0.1629, 0.2741], ["Nd", 0.0952, 0.9886, 0.2743], ["O", 0.4517, 0.0789, 0.1082], ["O", 0.5954, 0.1615, 0.6209], ["O", 0.7049, 0.7224, 0.1893], ["Nd", 0.6618, 0.0635, 0.8099], ["O", 0.8412, 0.0981, 0.622], ["O", 0.5711, 0.8815, 0.4113], ["O", 0.9034, 0.3829, 0.1383], ["O", 0.1673, 0.6678, 0.9072], ["O", 0.4682, 0.3834, 0.8735], ["Nd", 0.7401, 0.2966, 0.6238], ["Nd", 0.0628, 0.4061, 0.6613], ["Sc", 0.957, 0.1565, 0.4761], ["O", 0.1087, 0.1382, 0.6318], ["O", 0.3212, 0.3339, 0.4001], ["O", 0.9471, 0.6078, 0.2604], ["O", 0.1543, 0.4015, 0.1587], ["O", 0.3686, 0.5695, 0.7572], ["Nd", 0.5475, 0.2528, 0.0253], ["Nd", 0.0911, 0.2305, 0.0681], ["Nd", 0.7694, 0.5284, 0.1679], ["Nd", 0.0547, 0.6692, 0.455], ["Sc", 0.3082, 0.4499, 0.2372], ["O", 0.6769, 0.927, 0.6573], ["O", 0.8696, 0.9672, 0.8548], ["O", 0.4814, 0.1222, 0.8578], ["O", 0.4216, 0.3347, 0.1742], ["O", 0.1387, 0.5948, 0.6362], ["O", 0.993, 0.993, 0.4656], ["O", 0.0666, 0.8327, 0.7168], ["O", 0.6676, 0.3554, 0.1667], ["Nd", 0.5884, 0.956, 0.1791], ["Nd", 0.9773, 0.1226, 0.7924], ["Nd", 0.9958, 0.642, 0.8054], ["Nd", 0.3538, 0.5079, 0.5418], ["O", 0.288, 0.8682, 0.9319], ["O", 0.6929, 0.1206, 0.0587], ["O", 0.7557, 0.4749, 0.7093], ["O", 0.5921, 0.6513, 0.5752], ["O", 0.5589, 0.1609, 0.3339], ["O", 0.3609, 0.7043, 0.511], ["Nd", 0.181, 0.9639, 0.5775], ["Nd", 0.0865, 0.8669, 0.9623], ["O", 0.9153, 0.2991, 0.7272], ["Nd", 0.7362, 0.7427, 0.9198], ["O", 0.2159, 0.0964, 0.1545], ["Nd", 0.2596, 0.73, 0.7214], ["Nd", 0.5562, 0.3683, 0.3477], ["O", 0.2483, 0.2595, 0.9334], ["O", 0.6911, 0.9108, 0.0027], ["O", 0.2479, 0.0912, 0.4282], ["O", 0.8766, 0.7646, 0.4614]]}, "run_times": ["r²SCAN and HSE06 on the channel's crystal in our DFT code (4 atoms): 11 s on 16 vCPUs (Intel Xeon).", "melt, quench and vibrations of the glass with PET-MAD, 6 runs (95 atoms): 1,651 to 2,562 s each on 4 vCPUs (AMD EPYC).", "r²SCAN relaxation of the glass in our DFT code, 6 runs (95 atoms): 391 to 532 s each on 16 vCPUs (AMD EPYC, Intel Xeon).", "levels of the glass in our DFT code, once with HSE06 and twice with dielectric-dependent PBE0, 6 runs (95 atoms): 216 to 703 s each on 16 vCPUs (AMD EPYC, Intel Xeon).", "melt and quench of the insulator on the channel with PET-MAD, 10 runs (277 atoms): 896 to 1,455 s each on 16 vCPUs (AMD EPYC, Intel Xeon).", "r²SCAN relaxation of the stack in our DFT code, 10 runs (367 atoms): 586 to 1,243 s each on 16 vCPUs (AMD EPYC, Intel Xeon)."]}